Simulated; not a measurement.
{"formula": "CaF2", "space_group": "Fm-3m", "property": "the volume at which its energy is least, and the bulk modulus", "method": {"name": "AFQMC on the volume, starting from the crystal as relaxed in r²SCAN", "program": "Our DFT code; VASP 6.6.1", "by_quantity": ["bulk modulus: AFQMC, under hydrostatic pressure; in a supercell of 6 atoms, carried to the infinite crystal by the RPA", "volume: AFQMC; in a supercell of 6 atoms, carried to the infinite crystal by the RPA"], "in_general": "Auxiliary-field quantum Monte Carlo (AFQMC), without a constraint, in a supercell of up to 168 electrons, carried to the infinite crystal by Hartree–Fock and the random-phase approximation (RPA). It takes three volumes, without vibrations. For twelve simple crystals its volumes lay 0.9% above the measurements in Goldzak et al. (2022) on average, and r²SCAN's 1.2%. Its bulk moduli missed by 2% (at most 8%), and r²SCAN's by 3%. Our DFT code does the random walk, with harder atomic datasets than a ground state's, at their own cutoff. VASP gives Hartree–Fock and the RPA. Our own scripts choose the supercells, extrapolate in the basis and the k-mesh, and add the parts.", "caveats": ["Our DFT code calculated the energy by auxiliary-field quantum Monte Carlo (AFQMC) at 12.13, 13.41 and 14.82 Å³ per atom, in a supercell of 6 atoms at one k-point, with a basis made from PBEsol's orbitals. VASP carried it to the infinite crystal by the random-phase approximation (RPA) on Hartree–Fock orbitals.", "The errors are judged from the walk's noise, and from our tests on other crystals against measurements and in larger supercells."]}, "notes": ["Our DFT code calculated the energy by auxiliary-field quantum Monte Carlo (AFQMC) at 12.13, 13.41 and 14.82 Å³ per atom, in a supercell of 6 atoms at one k-point, with a basis made from PBEsol's orbitals. VASP carried it to the infinite crystal by the random-phase approximation (RPA) on Hartree–Fock orbitals.", "The errors are judged from the walk's noise, and from our tests on other crystals against measurements and in larger supercells. The curve's shape is r²SCAN's: the volume takes only its slope from AFQMC, and the bulk modulus its curvature too."], "structure": {"cell": {"a": 5.439}, "sites": [["Ca", "4a", 0, 0, 0], ["F", "8c", 0.25, 0.25, 0.25]], "relaxed_in": "r²SCAN", "starting_structure": "a measured one from the Crystallography Open Database"}, "values": {"volume_by_AFQMC_in_Å³_per_atom": 13.52, "correction_by_AFQMC_to_the_volume_in_%": 0.8, "bulk_modulus_by_AFQMC_in_GPa": 86}, "notes_on_the_results": {"notes": ["Volume by AFQMC: 13.52 ± 0.21 Å³ per atom, with the atoms at rest, which is 0.8% larger than r²SCAN's 13.41. That makes a = 5.454 ± 0.028 Å. The difference is no more than the error, so it doesn't settle which volume is the larger.", "Bulk modulus by AFQMC: 86 ± 8 GPa, at that volume. On the same path r²SCAN gives 89 GPa, at its own volume.", "From the smallest volume to the largest, AFQMC's energy changes by −19 meV per atom, and r²SCAN's by −6. Of AFQMC's, Hartree–Fock gives −66, the RPA's correlation 56 and the walk −8.", "Found in the same way, and set against r²SCAN's, the volume with Hartree–Fock alone is about 4% larger, and with the RPA on Hartree–Fock orbitals it is about the same."], "on_the_method": {"uncertainty_of_the_calculation": {"bulk modulus": "8.0 GPa", "volume": "0.21 Å³ per atom"}}}, "run_times": {"this_calculation": ["Our DFT code, PBEsol ground state (3 atoms, 80 k-points): 1 s on 4 vCPUs (Intel Xeon).", "Our DFT code, r²SCAN relaxation in a fixed cell, 3 runs (3 atoms, 1,024 k-points, 1 step): 2 to 4 s each on 4 vCPUs (Intel Xeon), summing to 10 s.", "Our DFT code, free-projection AFQMC energy with its PBEsol orbitals, 3 runs (6 atoms, 1 k-point, 44 correlated electrons, 143 orbitals): from 2.8 min (statistical error of 0.9 meV per atom) to 3.1 min (statistical error of 1.1 meV per atom) on 16 vCPUs (Intel Xeon), summing to 9.1 min."]}}